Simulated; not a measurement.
{"formula": "EuInI3", "space_group": "Cmcm", "property": "orbital make-up of the electronic states", "method": {"name": "r²SCAN+rVV10, with Löwdin's projections of the states", "program": "our DFT code", "known_error": "In our tests on 61 crystals, our DFT code and VASP agreed within 0.05 eV on a centre and 1 point on a share nine times in ten, but another choice of orbitals often changes a share by 10 to 60% of itself, and typically moves a centre by 0.1 eV, or by 0.3 for an early metal's d and 0.7 for a metal's p."}, "notes": ["Our DFT code projects the states on free atoms' orbitals, made orthogonal by Löwdin's method, and our own script averages over energy, so counts and shares are approximate.", "A shell's centre is the mean energy of the middle 80% of its filled states, over all its element's atoms, and its marks are the means around their 10% and 90% points. Its count includes its share of the bonds, so a formally empty shell has one too.", "Energies are from the valence-band top, and states are counted down to −12 eV, or −17 for Eu 5d, In 5s, In 5p and I 5p. A shell may have gaps between its marks, so its centre is a mean and needn't be a level. Weight in a distant band can pull a mark far out, and the centre too.", "The shares of the highest filled and the lowest empty state are means over any states that are degenerate with them. Those within 0.3 eV can differ, since a flatter band nearby can outweigh that state.", "The rest of the states lies in shells that aren't named, such as most elements' outer s, or in no orbital, as between the atoms. Most metals' empty p shells aren't projected on, so their neighbours' counts and shares take in part of that weight.", "The d shell of Eu is wide enough to take in part of the neighbours' states, so its weight in the filled states can be too high.", "These states are calculated without spin–orbit coupling, which would split Eu 4f, I 5p and In 5p.", "The remaining notes are on the crystal's structure and ground state.", "r²SCAN can make the volume of a compound of divalent Eu 5% too small.", "r²SCAN puts europium's filled 4f states too high, so the real gap may be much wider than r²SCAN's.", "With spin–orbit coupling a gap in r²SCAN+rVV10 is usually too narrow, so it needn't be nearer the real one than the gap without.", "r²SCAN+rVV10 can choose the wrong magnetic order, or give one to a crystal that really has none."], "caution": "The crystal's structure or ground state is in some doubt; see the notes after the results.", "values": {"filled_shells": {"Eu 5d": {"electrons_per_atom": 1.3, "centre_eV": null, "lower_mark_eV": null, "upper_mark_eV": -2.9}, "Eu 4f": {"electrons_per_atom": 7.0, "centre_eV": -0.09, "lower_mark_eV": -0.1, "upper_mark_eV": 0.0}, "In 5s": {"electrons_per_atom": 2.0, "centre_eV": -4.45, "lower_mark_eV": -6.1, "upper_mark_eV": -2.2}, "In 5p": {"electrons_per_atom": 0.9, "centre_eV": null, "lower_mark_eV": null, "upper_mark_eV": -3.4}, "I 5p": {"electrons_per_atom": 5.3, "centre_eV": -3.72, "lower_mark_eV": -5.0, "upper_mark_eV": -2.7}}, "shares_within_0.3_eV_of_the_valence_band_top_percent": {"Eu 4f": 99, "I 5p": 1}, "shares_within_0.3_eV_of_the_conduction_band_bottom_percent": {"Eu 5d": 49, "In 5p": 29, "I 5p": 5, "Eu 4f": 1, "the rest": 15}, "shares_of_the_highest_filled_state_percent": {"Eu 4f": 97, "I 5p": 3}, "shares_of_the_lowest_empty_state_percent": {"Eu 5d": 46, "In 5p": 30, "I 5p": 4, "the rest": 20}, "other_spins_edge_below_the_valence_band_top_eV": 1.94, "other_spins_edge_above_the_conduction_band_bottom_eV": 0.25, "top_and_bottom_have_opposite_spins": false}, "structure": {"cell": {"a": 4.648, "b": 14.97, "c": 11.763}, "sites": [["Eu", "4a", 0, 0, 0], ["In", "4c", 0, 0.2514, 0.25], ["I", "4c", 0, 0.9163, 0.25], ["I", "8f", 0, 0.3576, 0.5591]], "relaxed_in": "r²SCAN+rVV10", "starting_structure": "a calculated one, made by putting other elements into a structure from the Materials Project or the Crystallography Open Database and relaxing it with the learned potential PET-OMat"}, "ground_state": {"method": "r²SCAN+rVV10", "program": "our DFT code", "energy_above_hull_meV_per_atom": 20, "magnetic_order": "ferromagnetic", "kind_of_order_is_decided_in_this_method": false}, "notes_on_the_results": {"notes": ["Part of Eu 5d lies far down, among the s bands, which pull its lower mark down to −13.8 eV, and can pull its centre too, which comes out at −5.49 eV, so neither is given as a value.", "Part of In 5p lies far down, among the s bands, which pull its lower mark down to −13.9 eV, and can pull its centre too, which comes out at −5.37 eV, so neither is given as a value.", "The remaining notes are on the crystal's structure and ground state.", "The magnetic order is undecided, since the lowest states are too close to rank with confidence.", "The gap depends on the order: in r²SCAN+rVV10 and on the same k-points, another state, with opposed spins and no net moment, has a gap that is 0.10 eV wider."]}, "run_times": {"this_property": ["Our DFT code, r²SCAN+rVV10 single point with density of states (10 atoms, 147 k-points, 845-point k-mesh for the density of states, spin-polarised): 2.1 min on 16 vCPUs (Intel Xeon)."]}}